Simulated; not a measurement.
{"formula": "Nb2WSe6", "space_group": "C2/m", "property": "relaxed structure and formation energy", "method": {"name": "r²SCAN+rVV10", "program": "dft", "known_error": "On layered crystals in our tests, it missed measured formation enthalpies by 0.08 eV per atom and volumes by 1.9% on average. Its competing phases and elements may have used any of our builds. Put on one zero, their energies agreed within 0.13 meV per atom in nine of ten, but about one magnetic run in fifty ended in another state."}, "notes": ["A learned potential took the relaxation's first steps, and DFT finished it. No distortion of lower symmetry was looked for, except any that an order of spins or orbitals brings, so the crystal may be unstable against one.", "The values with spin–orbit coupling rest on a further run, with no atom moved. All the others leave it out.", "The hull is built from a list of measured and predicted phases of these elements, in the same method. Most of those were relaxed by a learned potential and then loosely by DFT, which in a few left the potential's cell as it was.", "In our tests the cohesive energies of 22 transition metals missed by 0.4 eV per atom on average, and a compound carries its elements' errors in proportion.", "The states at the Fermi level are averaged over about 0.1 eV.", "A label such as Se1 counts that element's sites, in the structure's order.", "The formation energy is relative to bcc Nb, bcc W and trigonal Se.", "Our list of phases has no other structure of this formula, so none was compared."], "structure": {"cell": {"a": 16.404, "b": 3.44, "c": 7.515, "beta": 111.19}, "sites": [["Nb", "4i", 0.3529, 0, 0.7094], ["W", "2a", 0, 0, 0], ["Se", "4i", 0.1678, 0, 0.0619], ["Se", "4i", 0.1731, 0, 0.5689], ["Se", "4i", 0.4895, 0, 0.2483]], "relaxed_in": "r²SCAN+rVV10", "before_relaxation": {"source": "a calculated one from the Alexandria database", "space_group": "C2/m", "cell": {"a": 17.082, "b": 3.428, "c": 7.918, "beta": 114.64}, "sites": [["Nb", "4i", 0.3513, 0, 0.7046], ["W", "2a", 0, 0, 0], ["Se", "4i", 0.1648, 0, 0.0699], ["Se", "4i", 0.1742, 0, 0.5661], ["Se", "4i", 0.4926, 0, 0.2408]]}}, "values": {"formation_energy_eV_per_atom": -0.789, "energy_above_hull_meV_per_atom": 88, "cohesive_energy_eV_per_atom": 5.03, "band_gap_eV": 0.0, "states_at_fermi_level_per_eV_per_atom": 0.3, "unenhanced_sommerfeld_coefficient_mJ_per_K2_per_mol_of_atoms": 0.7, "density_g_per_cm3": 7.09, "volume_Å3_per_atom": 21.96, "magnetic_order": "none", "formation_energy_with_spin_orbit_eV_per_atom": -0.784, "band_gap_with_spin_orbit_eV": 0.0, "states_at_fermi_level_with_spin_orbit_per_eV_per_atom": 0.3, "dimensions_of_bonding": 2, "is_polar": false, "nearest_neighbours_Å": {"Nb–Se": 2.49, "W–Se": 2.59}, "neighbours": {"Nb": "6 Se at 2.49 to 2.75 Å, 2 W at 3.12 Å and 2 Nb at 3.44 Å [NbSe₆ octahedron, uneven bonds, angles 81 to 108°]", "W": "6 Se (4 at 2.59 and 2 at 2.62 Å), 4 Nb at 3.12 Å and 2 W at 3.44 Å [WSe₆ octahedron, angles 78 to 102°]", "Se1": "2 Nb at 2.54 Å and 1 W at 2.62 Å", "Se2": "3 Nb (2 at 2.62 and 1 at 2.75 Å)", "Se3": "1 Nb at 2.49 Å and 2 W at 2.59 Å"}, "lowest_mixture_of_other_formulas": [{"formula": "NbSe2", "space_group": "P6_3/mmc", "share_of_atoms": 0.667, "formation_energy_eV_per_atom": -1.009, "structure_is_from": "the Materials Project"}, {"formula": "WSe2", "space_group": "P6_3/mmc", "share_of_atoms": 0.333, "formation_energy_eV_per_atom": -0.614, "structure_is_from": "the Materials Project"}], "energy_above_that_mixture_meV_per_atom": 88}, "notes_on_the_results": {"notes": ["Through its 6 Se, Nb shares edges with 4 Nb and 2 W. Through its 6 Se, W shares edges with 4 Nb and 2 W.", "The strongest bonds, judged by their lengths, form layers, and the shortest contact between those is Se–Se at 3.59 Å.", "No lower state came from starting with parallel or opposed spins.", "It has no gap, as the valence and conduction bands overlap, by at least 0.44 eV.", "With spin–orbit coupling it has no gap, as the valence and conduction bands overlap by at least 0.33 eV. Without it there is none, as they overlap by at least 0.44 eV. The two overlaps come from different k-points, so a change in them needn't all be the coupling's."]}, "run_times": {"relaxation_and_ground_state": ["The learned potential PET-MAD, first guess at the structure, which DFT may not use (9 atoms): 14 s on 4 vCPUs (AMD EPYC).", "r²SCAN+rVV10 single point, 3 runs (9 atoms): from 9 s (160 k-points, light settings) to 13 s (60 k-points, spin-polarised) on 4 vCPUs (AMD EPYC), summing to 31 s.", "r²SCAN+rVV10 single point, 7 runs (spin-polarised, light settings): from 9 s (9 atoms, 160 k-points) to 25 s (18 atoms, 96 k-points) on 16 vCPUs, summing to 1.7 min.", "r²SCAN+rVV10 relaxation, 2 runs (9 atoms): 19 s (450 k-points, 6 steps) and 20 s (192 k-points, 9 steps) on 16 vCPUs.", "r²SCAN+rVV10 single point with band energies, 2 runs (9 atoms, 240 k-points): 8 s (bands at 24 k-points) and 17 s (bands at 386 k-points) on 16 vCPUs (AMD EPYC).", "r²SCAN+rVV10 single point with density of states (9 atoms, 96 k-points, 768-point k-mesh for the density of states): 12 s on 16 vCPUs (AMD EPYC).", "r²SCAN+rVV10+SOC single point with density of states (9 atoms, 96 k-points, 768-point k-mesh for the density of states): 35 s on 16 vCPUs (AMD EPYC).", "r²SCAN+rVV10+SOC single point with band energies (9 atoms, 96 k-points, bands at 13 k-points): 14 s on 16 vCPUs (AMD EPYC).", "Together these used 64 vCPU-minutes."]}}